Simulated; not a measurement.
{"formula": "La2Pd2Ga", "space_group": "Immm", "property": "plasma frequency and Fermi velocity", "method": {"name": "r²SCAN", "program": "The DFT code and BoltzTraP2 26.3.1", "known_error": "In our tests on 28 metals, its plasma frequencies missed the measured ones by 13% in the median and were mostly too high, most of all in the magnets Fe and FeSn, at 1.7 and 2.6 times the measured."}, "notes": ["BoltzTraP2 interpolated the bands from 283 irreducible k-points. The sums over the Fermi surface are at 300 K, without spin–orbit coupling. The plasma frequency is Drude's, unscreened. All electrons are taken to have one mean free path λ, which isn't calculated. Correlations that make electrons heavier are left out."], "caution": "The crystal's structure or ground state is in some doubt; see the notes after the results.", "structure": {"cell": {"a": 4.573, "b": 5.764, "c": 8.708}, "sites": [["La", "4i", 0, 0, 0.299], ["Pd", "4g", 0, 0.2576, 0], ["Ga", "2b", 0, 0.5, 0.5]], "relaxed_in": "r²SCAN", "starting_structure": "a calculated one from the Alexandria database"}, "values": {"plasma_frequency_eV": 3.77, "rms_fermi_velocity_1e5_m_per_s": 4.36, "resistivity_times_mean_free_path_1e-16_ohm_m2": 15.8, "lowest_plasma_frequency_eV": 3.61, "highest_plasma_frequency_eV": 3.9, "resistivity_times_mean_free_path_along_best_axis_1e-16_ohm_m2": 14.8, "resistivity_times_mean_free_path_along_worst_axis_1e-16_ohm_m2": 16.9}, "ground_state": {"method": "r²SCAN", "program": "dft", "energy_above_hull_meV_per_atom": 25, "magnetic_order": "none"}, "notes_on_the_results": {"notes": ["The plasma frequency is 3.90 eV along a, 3.80 along b and 3.61 along c, with a root mean square of 3.77. On their own k-mesh, these sums have 0.66 states per eV and atom at the Fermi level.", "The resistivity times λ is 14.8 × 10⁻¹⁶ Ω m² along b, 16.1 along a and 16.9 along c, with a harmonic mean of 15.8.", "The remaining notes are on the crystal's structure and ground state.", "Learned potentials relaxed some other structures of this formula and put them higher, and DFT didn't calculate them, so one may still be lower."]}, "run_times": {"this_property": ["r²SCAN single point with band energies, 2 runs (5 atoms, 576 k-points): 17 s (bands at 110 k-points) and 28 s (bands at 283 k-points) on 4 vCPUs (AMD EPYC).", "r²SCAN single point with band energies (5 atoms, 576 k-points, bands at 320 k-points): 10 s on 16 vCPUs (AMD EPYC).", "BoltzTraP2, band interpolation and Boltzmann transport, 2 runs (5 atoms): 4 s (4 bands, 110 irreducible k-points) and 4 s (5 bands, 283 irreducible k-points) on 4 vCPUs (AMD EPYC).", "Together these used 6.2 vCPU-minutes."]}}